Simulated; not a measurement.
{"formula": "Nd2O2S", "space_group": "P-3m1", "property": "electronic permittivity and Born charges", "method": {"name": "HSE06 perturbation theory, with the ions held, on the structure from r²SCAN", "program": "our DFT code", "known_error": "In our tests of HSE06 on 19 crystals without moments, the electronic permittivity was typically 2% from the measured one, and at worst 35% too low, but no tested crystal had 4f in the core."}, "notes": ["The indices and the reflectance, at normal incidence, hold well below the gap and above the vibrations, and the polarisability is by Clausius and Mossotti's relation. A single permittivity is a mean over directions, and the single index and the reflectance follow from the mean electronic permittivity. The principal indices are listed lowest first, and the birefringence is their spread.", "Tensors have x along a and y in the plane of a and b, and a Born tensor is that of the atom at its site's listed position, with a row for each direction of the field.", "The structure's stability wasn't tested in HSE06.", "The remaining notes are on the crystal's structure and ground state.", "Nd is calculated as trivalent, with its 4f electrons held in the core, so their moment and levels are left out. Its PAW file is pslibrary's, regenerated with an added f projector that was set by agreement with VASP.", "The gap in r²SCAN is usually too narrow, but the 4f levels that are left out, above all Pr's and Tb's, can really lie inside a wide gap, and make the real one narrower still."], "values": {"electronic_permittivity": 4.65, "refractive_index": 2.16, "principal_refractive_indices": [2.157, 2.157, 2.157], "birefringence": 0.001, "reflectance_below_the_gap": 0.134, "electronic_polarisability_Å3_per_formula_unit": 12.2, "electronic_permittivity_tensor": [[4.65, 0, 0], [0, 4.65, 0], [0, 0, 4.65]], "born_charges_e": [{"site": "Nd", "mean": 3.88, "tensor": [[3.84, 0, 0], [0, 3.84, 0], [0, 0, 3.96]]}, {"site": "O", "mean": -2.73, "tensor": [[-2.71, 0, 0], [0, -2.71, 0], [0, 0, -2.76]]}, {"site": "S", "mean": -2.3, "tensor": [[-2.26, 0, 0], [0, -2.26, 0], [0, 0, -2.39]]}]}, "structure": {"cell": {"a": 3.971, "c": 6.836}, "sites": [["Nd", "2d", "1/3", "2/3", 0.2808], ["O", "2d", "1/3", "2/3", 0.629], ["S", "1a", 0, 0, 0]], "relaxed_in": "r²SCAN", "starting_structure": "a measured one from the Crystallography Open Database"}, "ground_state": {"method": "r²SCAN", "program": "our DFT code", "energy_above_hull_meV_per_atom": 0, "magnetic_order_without_4f_moments": "none"}, "notes_on_the_results": {"notes": ["The field's first k-mesh was too coarse, so HSE06's response is from a finer one."]}, "run_times": {"this_property": ["Our DFT code, HSE06 single point (5 atoms, 36 k-points): 10 s on 16 vCPUs (AMD EPYC).", "Our DFT code, HSE06 DFPT permittivity and Born charges with their ground state, 2 runs (5 atoms): 65 s (36 k-points) and 3.4 min (144 k-points, 144-point k-mesh for the field's response in a reduced basis, 600-point k-mesh for the sum of the electric susceptibility, 18-point k-mesh for the exact exchange in that response) on 16 vCPUs (AMD EPYC).", "Together these used 74 vCPU-minutes."]}}